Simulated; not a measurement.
{"formula": "CeZnPO", "space_group": "R-3m", "property": "band gap and magnetic moments under pressure", "method": {"name": "r²SCAN, from cells of slightly less and more volume with the shape and atoms relaxed, at 0 K", "program": "dft", "known_error": "In our tests of r²SCAN on nine mostly stiff crystals without moments, the gap's dE/d ln V was on average 1.0 eV from the measured one and its dE/dP 7 meV per GPa, though a soft crystal's error per GPa can be many times that, and those tests say nothing of a magnet's slopes."}, "notes": ["The remaining notes are on the crystal's structure and ground state.", "r²SCAN leaves the 4f electron of trivalent Ce at the Fermi level, which can make an insulator a metal. A partly filled 4f shell has several states in r²SCAN, and a calculation can end in one that is up to 0.1 eV per atom above the lowest.", "Beside the open 4f shell of trivalent Ce, Eu or Yb, the gap in r²SCAN usually opens at the 4f levels, and was 4 to 8 times too narrow in our tests on five oxides.", "r²SCAN can choose the wrong magnetic order, or give one to a crystal that really has none."], "caution": "Some of these results are doubtful; see the notes after them.", "values": {"gap_slope_with_pressure_meV_per_GPa": null, "gap_slope_with_log_volume_eV": null, "least_direct_gap_slope_with_log_volume_eV": 2.42, "log_moment_slope_with_log_volume": 0.32, "hydrostatic_bulk_modulus_GPa": 97.6}, "structure": {"cell": {"a": 3.99, "c": 31.245}, "sites": [["Ce", "6c", 0, 0, 0.1185], ["Zn", "6c", 0, 0, 0.304], ["P", "6c", 0, 0, 0.3849], ["O", "6c", 0, 0, 0.1949]], "relaxed_in": "r²SCAN", "starting_structure": "a calculated one from the Materials Project"}, "ground_state": {"method": "r²SCAN", "program": "dft", "energy_above_hull_meV_per_atom": 0, "band_gap_eV": 0.54, "magnetic_order": "antiferromagnetic"}, "notes_on_the_results": {"notes": ["With 2% less and more volume (steps of 0.02 in ln V), and the shape and atoms relaxed, in the same magnetic order, the pressure changes by +2.03 and −1.87 GPa, which is a bulk modulus of 97.6 GPa. Each 1% of volume changes a by 0.31% and c by 0.38%.", "The r²SCAN gap changes by −69 meV when squeezed and by +54 meV when stretched. Those make no single slope, as the bottom of the conduction bands moves to another k-point when stretched. The squeezed side alone gives a dE/d ln V of 3.45 eV and the stretched side 2.72, and neither counts as a result.", "The least direct gap changes by −50 meV when squeezed and by +47 meV when stretched, so its dE/d ln V is 2.42 eV and its dE/dP is −24.8 meV per GPa.", "The integral of the spin density's size, which is 0.26 μB per atom, changes by −0.69% when squeezed and by +0.61% when stretched, so d ln m/d ln V is 0.32."]}, "run_times": {"this_property": ["r²SCAN relaxation in a fixed cell, 5 runs (16 atoms, 169 k-points, spin-polarised): from 42 s to 64 s (both of those: 5 steps) on 16 vCPUs (AMD EPYC), summing to 4.3 min.", "r²SCAN single point with band energies, 3 runs (16 atoms, 169 k-points, spin-polarised): from 30 s (bands at 23 k-points) to 58 s (bands at 18 k-points) on 16 vCPUs (AMD EPYC), summing to 2.0 min.", "Together these used 1.7 vCPU-hours."]}}